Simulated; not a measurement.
{"formula": "Ag2MnO2(PO4)", "space_group": "C2/m", "property": "relaxed structure and formation energy", "method": {"name": "r²SCAN+U (U = 1.7 eV on Mn)", "program": "dft", "known_error": "On oxides and halides with a U in our tests, it missed measured formation enthalpies by 0.03 eV per atom and volumes by 1% on average. Its competing phases and elements may have used any of our builds. Put on one zero, their energies agreed within 0.13 meV per atom in nine of ten, but about one magnetic run in fifty ended in another state."}, "notes": ["DFT took every step of the relaxation. No distortion of lower symmetry was looked for, except any that an order of spins or orbitals brings, so the crystal may be unstable against one.", "The hull is built from a list of measured and predicted phases of these elements, in the same method. Most of those were relaxed by a learned potential and then loosely by DFT, which in a few left the potential's cell as it was.", "The energies of the metals with a U, and of O₂, F₂ and Cl₂, each have a shift that is fitted to measured formation enthalpies.", "A label such as O1 counts that element's sites, in the structure's order.", "The formation energy is relative to fcc Ag, Mn's fitted energy, black P (measured enthalpies usually start from red P or else from white P, which lies higher) and O₂'s fitted energy.", "Our list of phases has no other structure of this formula, so none was compared.", "r²SCAN+U can choose the wrong magnetic order, or give one to a crystal that really has none."], "caution": "Some of these results are doubtful; see the notes after them.", "structure": {"cell": {"a": 12.725, "b": 6.348, "c": 5.935, "beta": 88.51}, "sites": [["Ag", "8j", 0.1362, 0.237, 0.0927], ["Mn", "4i", 0.1061, 0, 0.5624], ["P", "4i", 0.3517, 0, 0.3625], ["O", "4i", 0.0219, 0, 0.2969], ["O", "4i", 0.1784, 0, 0.8215], ["O", "4i", 0.2308, 0, 0.338], ["O", "4i", 0.4039, 0, 0.126], ["O", "8j", 0.1137, 0.3041, 0.507]], "relaxed_in": "r²SCAN+U (U = 1.7 eV on Mn)", "before_relaxation": {"source": "a calculated one from the Open Quantum Materials Database", "space_group": "C2/m", "cell": {"a": 12.369, "b": 6.311, "c": 6.066, "beta": 90.18}, "sites": [["Ag", "8j", 0.1385, 0.2438, 0.0949], ["Mn", "4i", 0.1102, 0, 0.5606], ["P", "4i", 0.3546, 0, 0.358], ["O", "4i", 0.0191, 0, 0.2932], ["O", "4i", 0.1947, 0, 0.8128], ["O", "4i", 0.2292, 0, 0.3209], ["O", "4i", 0.4126, 0, 0.133], ["O", "8j", 0.1143, 0.3041, 0.5064]]}}, "values": {"formation_energy_eV_per_atom": -1.454, "energy_above_hull_meV_per_atom": 90, "band_gap_eV": 0.0, "states_at_fermi_level_per_eV_per_atom": 0.19, "unenhanced_sommerfeld_coefficient_mJ_per_K2_per_mol_of_atoms": 0.45, "density_g_per_cm3": 5.51, "volume_Å3_per_atom": 11.98, "magnetic_order": "ferromagnetic", "kind_of_order_is_decided_in_this_method": false, "net_moment_μB_per_formula_unit": 2.0, "dimensions_of_bonding": 3, "is_polar": false, "nearest_neighbours_Å": {"P–O": 1.54, "Mn–O": 1.81, "Ag–O": 2.18}, "neighbours": {"Ag": "6 O (5 at 2.18 to 2.50 and 1 at 2.95 Å) and 2 Ag at 3.01 and 3.08 Å [3 more O at 3.40 to 3.46 Å]", "Mn": "6 O at 1.81 to 2.04 Å [MnO₆ octahedron, uneven bonds, angles 82 to 99°]", "P": "4 O (3 at 1.54 and 1 at 1.55 Å)", "O1": "2 Mn at 1.81 and 1.93 Å (98° apart) and 2 Ag at 2.40 Å", "O2": "1 Mn at 1.81 Å and 4 Ag (2 at 2.26 and 2 at 2.95 Å)", "O3": "1 P at 1.55 Å, 1 Mn at 2.04 Å (P–O–Mn 134°) and 2 Ag at 2.43 Å", "O4": "1 P at 1.54 Å and 2 Ag at 2.18 Å", "O5": "1 P at 1.54 Å, 1 Mn at 1.96 Å (P–O–Mn 137°) and 1 Ag at 2.50 Å"}, "shortest_distances_of_other_pairs_Å": {"Mn–Mn": 2.82, "Ag–P": 3.18, "Ag–Mn": 3.18}, "lowest_mixture_of_other_formulas": [{"formula": "Ag2PO4", "space_group": "Fddd", "share_of_atoms": 0.7, "formation_energy_eV_per_atom": -1.42, "structure_is_by_analogy": true}, {"formula": "MnO2", "space_group": "P4_2/mnm", "share_of_atoms": 0.3, "formation_energy_eV_per_atom": -1.836, "structure_is_from": "the Materials Project"}], "energy_above_that_mixture_meV_per_atom": 90, "lower_form_from_a_second_start": {"space_group": "C2/m", "cell": {"a": 12.458, "b": 6.266, "c": 6.285, "beta": 81.33}, "sites": [["Ag", "8j", 0.1201, 0.2666, 0.1178], ["Mn", "4i", 0.0921, 0, 0.6233], ["P", "4i", 0.3449, 0, 0.3529], ["O", "4i", 0.0607, 0, 0.323], ["O", "4i", 0.1156, 0, 0.8929], ["O", "4i", 0.2471, 0, 0.5296], ["O", "4i", 0.3097, 0, 0.1247], ["O", "8j", 0.0828, 0.3057, 0.623]]}}, "notes_on_the_results": {"notes": ["The states at the Fermi level are averaged over about 0.1 eV. Its bands overlap so little that this average may be what gives it most of them, so they and the Sommerfeld coefficient are only rough.", "A second start reached a lower form with another magnetic state, so the kind of order isn't decided.", "Through its 6 O, Ag shares faces with 1 Ag and 1 Mn, edges with 2 Ag, and corners with 2 Ag (Ag–O–Ag 116°), 3 Mn and 3 P. Through its 6 O, Mn shares faces with 2 Ag, an edge with 1 Mn, and corners with 6 Ag and 3 P. Through its 4 O, P shares corners with 6 Ag and 3 Mn.", "Started from a learned potential's guess instead, DFT relaxes the crystal into another form, with space group C2/m and 12.13 Å³ per atom, which is 6 meV per atom lower, and which the energy above the hull doesn't count. That form is antiferromagnetic, with moments of up to 2.48 μB within atomic spheres.", "Neighbours in that form: Ag has 5 O (3 at 2.17 to 2.20 and 2 at 2.80 to 2.90 Å) and 1 Ag at 2.93 Å [2 more O at 3.15 to 3.22 Å]. Mn has 6 O at 1.76 to 1.98 Å [MnO₆ octahedron, uneven bonds, angles 80 to 98°]. P has 4 O (1 at 1.52, 2 at 1.54 and 1 at 1.56 Å). O1 has 2 Mn at 1.88 and 1.98 Å and 2 Ag at 2.17 Å. O2 has 1 Mn at 1.76 Å and 2 Ag at 2.19 Å. O3 has 1 P at 1.52 Å and 1 Mn at 1.93 Å (P–O–Mn 151°). O4 has 1 P at 1.56 Å and 4 Ag (2 at 2.20 and 2 at 2.90 Å). O5 has 1 P at 1.54 Å, 1 Mn at 1.92 Å (P–O–Mn 139°) and 1 Ag at 2.80 Å. The shortest Mn–Mn distance is 2.96 Å and Ag–Mn 3.34 Å.", "The other values and the later notes are of the crystal, and not of that form.", "Occupations of the d shells' natural orbitals, out of 1 for each spin, with U = 1.7 eV on Mn: Mn, majority 0.99 × 2, 0.96, 0.53, 0.49 and minority 0.33, 0.26, 0.14 × 2, 0.12.", "The electrons with a U may settle in several states, and this is the lowest that a search found in this cell.", "It has no gap, as the valence and conduction bands overlap, by at least 0.08 eV.", "The crystal comes out as a metal with its U, which suits insulators: a U favours moments, and an order of charges or orbitals that would open a gap can be missed."]}, "run_times": {"relaxation_and_ground_state": ["The learned potential PET-OMat, first guess at the structure, which DFT may not use (20 atoms): 11 s on 4 vCPUs (Intel Xeon).", "r²SCAN+U single point (20 atoms, 48 k-points, spin-polarised): 70 s on 4 vCPUs (AMD EPYC).", "r²SCAN+U search for the lowest filling of the orbitals, 5 runs (spin-polarised, light settings): from 15 s (20 atoms, 15 k-points) to 36 s (40 atoms, 6 k-points) on 4 vCPUs (AMD EPYC), summing to 2.0 min.", "r²SCAN+U single point, 13 runs (20 atoms, spin-polarised): from 13 s (30 k-points, light settings) to 34 s (48 k-points) on 4 vCPUs (AMD EPYC), summing to 5.0 min.", "r²SCAN+U single point, 136 runs: from 8 s (20 atoms, 120 k-points, light settings) to 2.1 min (40 atoms, 196 k-points, spin-polarised) on 16 vCPUs (AMD EPYC), summing to 67 min.", "r²SCAN+U relaxation, 15 runs: from 12 s (20 atoms, 84 k-points, 2 steps) to 3.3 min (40 atoms, 80 k-points, spin-polarised, 15 steps) on 16 vCPUs (AMD EPYC), summing to 17 min.", "r²SCAN+U single point with band energies, 4 runs (20 atoms, 400 k-points, spin-polarised): from 34 s (bands at 29 k-points) to 71 s (bands at 257 k-points) on 16 vCPUs (AMD EPYC), summing to 3.4 min.", "Together these used 24 vCPU-hours."]}}